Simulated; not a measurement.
{"formula": "Hf2CrAl3", "space_group": "R-3m", "property": "electric field gradients and quadrupole couplings", "method": {"name": "r²SCAN", "program": "dft", "known_error": "In our tests on 74 crystals, none a known magnet or with a U, 83 quadrupole couplings lay typically 10% from the measured ones, but small ones can be far off, and in four salts with nearly degenerate d orbitals Fe's Mössbauer splittings were mostly 1.6 to 3 times too large."}, "notes": ["The gradients are for atoms at rest. Vzz is the tensor's principal value of largest size. A coupling is the size of eQVzz/h, for the isotope's tabulated quadrupole moment Q (Stone, IAEA, INDC(NDS)-0833, 2021).", "Spin–orbit coupling is left out, which can move the gradients at and beside Hf. In our tests it moved some heavy elements' by next to nothing, and Bi's in Bi₂Se₃ by over half.", "The gradients are those of the magnetic state, whose order, uneven filling of the orbitals or slight distortion can give a site a gradient or an asymmetry that the structure's symmetry forbids. Where it makes a site's atoms differ, the largest is given. An NQR line leaves out the hyperfine field of that order, which would split it.", "The remaining notes are on the crystal's structure and ground state.", "r²SCAN can give a metal moments that are too large, or that the real one lacks, and can choose the wrong order."], "caution": "Some of these results are doubtful; see the notes after them.", "values": {"sites": {"Hf": {"Vzz_1e21_V_per_m2": 0.97, "asymmetry": 0.0, "isotope": "177Hf", "quadrupole_coupling_size_MHz": 78.9, "highest_NQR_line_MHz": 16.9}, "Cr": {"Vzz_1e21_V_per_m2": 2.8, "asymmetry": 0.0, "isotope": "53Cr", "quadrupole_coupling_size_MHz": 10.2, "highest_NQR_line_MHz": 5.08}, "Al": {"Vzz_1e21_V_per_m2": -1.6, "asymmetry": 0.09, "Vzz_axis": "at 19° to its shortest bond (to Cr)", "isotope": "27Al", "quadrupole_coupling_size_MHz": 5.66, "highest_NQR_line_MHz": 1.7}}}, "structure": {"cell": {"a": 5.286, "c": 12.723}, "sites": [["Hf", "6c", 0, 0, 0.3717], ["Cr", "3a", 0, 0, 0], ["Al", "9d", 0.5, 0, 0.5]], "relaxed_in": "r²SCAN", "starting_structure": "a calculated one from the Alexandria database"}, "ground_state": {"method": "r²SCAN", "program": "dft", "energy_above_hull_meV_per_atom": 0, "magnetic_order": "antiferromagnetic"}, "notes_on_the_results": {"notes": ["Among the atoms of Al, Vzz lies along 3 different directions.", "By Löwdin's projections, Al's p orbital along the axis of Vzz holds 0.94 electrons, and the two across it 0.77 each on average. These counts move charge from anions to cations, so they compare only between sites with like neighbours, and to about 0.03 electron. In our tests an imbalance of under 0.2 electron followed the gradient poorly.", "At Hf and Cr, a coarser mesh of k-points may change the gradient by up to a quarter, or by 0.04 × 10²¹ V/m² where it is small."]}, "run_times": {"this_property": ["r²SCAN single point with electric field gradients, 2 runs (12 atoms, spin-polarised): 23 s (500 k-points) and 25 s (864 k-points) on 16 vCPUs (AMD EPYC).", "r²SCAN single point (12 atoms, 500 k-points, spin-polarised): 20 s on 16 vCPUs (AMD EPYC).", "Together these used 18 vCPU-minutes."]}}